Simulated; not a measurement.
{"formula": "Ni2AuIn", "space_group": "I-4m2", "property": "Bader charges", "method": {"name": "r²SCAN, with Bader's analysis of the density", "program": "our DFT code", "known_error": "In our tests on over 100 crystals, our DFT code's and VASP's mean charges of an element differed by 0.01 e in the median, and by about 0.3 e at most, in perchlorates, where our DFT code's match a calculation with all the electrons."}, "notes": ["A Bader charge is not an oxidation state: in a salt it's usually smaller, and in an alloy it also counts how the atoms share the space.", "Our own script averages the atoms' charges, and gives any maximum of the density on a bond between two like atoms of a non-metal or metalloid to those atoms.", "Electrons between the atoms, as in an electride, count as an atom's unless the density has a maximum there.", "The values leave out spin–orbit coupling."], "caution": "The crystal's structure or ground state is in some doubt; see the notes after the results.", "structure": {"cell": {"a": 3.839, "c": 7.847}, "sites": [["Ni", "2a", 0, 0, 0], ["Ni", "2c", 0, 0.5, 0.25], ["Au", "2b", 0, 0, 0.5], ["In", "2d", 0, 0.5, 0.75]], "relaxed_in": "r²SCAN", "starting_structure": "a calculated one from the Alexandria database"}, "values": {"mean_charges_e": {"Ni": 0.0, "Au": -0.71, "In": 0.72}, "mean_basin_volumes_Å3": {"Ni": 12.3, "Au": 18.9, "In": 14.4}}, "ground_state": {"method": "r²SCAN", "program": "our DFT code", "energy_above_hull_meV_per_atom": 108, "magnetic_order": "none"}, "notes_on_the_results": {"notes": ["The remaining notes are on the crystal's structure and ground state.", "Another structure of this formula, one from the Materials Project in space group Fm-3m, lies 44 meV per atom below the crystal."]}, "run_times": {"this_property": ["Our DFT code, r²SCAN single point with Bader charges (4 atoms, 3,456 k-points): 31 s on 4 vCPUs (Intel Xeon)."]}}